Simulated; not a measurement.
{"formula": "Sr2MnMoO6", "space_group": "I4/m", "property": "relaxed structure and formation energy", "method": {"name": "r²SCAN+U (U = 1.7 eV on Mn and 2.7 eV on Mo)", "program": "dft", "known_error": "On oxides and halides with a U in our tests, it missed measured formation enthalpies by 0.03 eV per atom and volumes by 1% on average. Its competing phases and elements may have used one too. Put on one zero, their energies agreed within 0.13 meV per atom in nine of ten, but about one magnetic run in fifty ended in another state."}, "notes": ["DFT took every step of the relaxation. No distortion of lower symmetry was looked for, except any that an order of spins or orbitals brings, so the crystal may be unstable against one.", "The hull is built from a list of measured and predicted phases of these elements, in the same method. Most of those were relaxed by a learned potential and then loosely by DFT, which in a few left the potential's cell as it was.", "The energies of the metals with a U, and of O₂, F₂ and Cl₂, each have a shift that is fitted to measured formation enthalpies.", "A label such as O1 counts that element's sites, in the structure's order.", "The formation energy is relative to fcc Sr (ferromagnetic in r²SCAN, unlike the real metal; the moments lower that metal by about 8 meV per Sr atom), Mn's fitted energy, Mo's fitted energy and O₂'s fitted energy.", "Its gap is called direct or indirect in the zone of the magnetic cell, which is twice as large as the crystal's primitive cell and folds its bands.", "The gap in r²SCAN+U may be too narrow, but a U on Mo or W can also open a gap in a crystal that is really a metal.", "r²SCAN+U can choose the wrong magnetic order, or give one to a crystal that really has none."], "caution": "Some of these results are doubtful; see the notes after them.", "values": {"formation_energy_eV_per_atom": -2.629, "energy_above_hull_meV_per_atom": 21, "band_gap_eV": 0.76, "gap_is_direct": false, "least_direct_gap_eV": 1.06, "density_g_per_cm3": 5.67, "volume_Å3_per_atom": 12.36, "magnetic_order": "antiferromagnetic", "kind_of_order_is_decided_in_this_method": true, "net_moment_μB_per_formula_unit": 0.0, "dimensions_of_bonding": 3, "is_polar": false, "nearest_neighbours_Å": {"Mo–O": 1.89, "Mn–O": 1.94, "Sr–O": 2.6}, "neighbours": {"Sr": "12 O (4 at 2.60, 4 at 2.75 and 4 at 3.07 Å) [distorted SrO₁₂ cuboctahedron]", "Mn": "6 O (4 at 1.94 and 2 at 2.21 Å) [MnO₆ octahedron, uneven bonds]", "Mo": "6 O (2 at 1.89 and 4 at 2.01 Å) [MoO₆ octahedron]", "O1": "1 Mo at 1.89 Å, 1 Mn at 2.21 Å (Mo–O–Mn 180°) and 4 Sr at 2.75 Å", "O2": "1 Mn at 1.94 Å, 1 Mo at 2.01 Å (Mn–O–Mo 160°) and 4 Sr (2 at 2.60 and 2 at 3.07 Å)"}, "shortest_distances_of_other_pairs_Å": {"Sr–Mn": 3.43, "Sr–Mo": 3.43, "Sr–Sr": 3.88, "Mn–Mo": 3.88}, "lowest_mixture_of_other_formulas": [{"formula": "Sr2Mn2O5", "space_group": "Pbam", "share_of_atoms": 0.45, "formation_energy_eV_per_atom": -2.611, "structure_is_from": "the Materials Project"}, {"formula": "SrMoO4", "space_group": "I4_1/a", "share_of_atoms": 0.3, "formation_energy_eV_per_atom": -2.678, "structure_is_from": "the Materials Project"}, {"formula": "SrMoO3", "space_group": "P-1", "share_of_atoms": 0.25, "formation_energy_eV_per_atom": -2.637, "structure_is_from": "the Materials Project"}], "energy_above_that_mixture_meV_per_atom": 8, "lower_form_from_a_second_start": {"space_group": "I4/m", "cell": {"a": 5.615, "c": 8.131}, "sites": [["Sr", "4d", 0, 0.5, 0.25], ["Mn", "2a", 0, 0, 0], ["Mo", "2b", 0, 0, 0.5], ["O", "4e", 0, 0, 0.2635], ["O", "8h", 0.2132, 0.3148, 0]]}}, "measured": ["Measured on Sr2MnMoO6 ((NH4)3FeF6 type, Fm-3m): density 5.516 g/cm³ (X-ray density).", "Measured on Sr2MnMoO6 (P21/c): volume 12.81 Å³/atom (diffraction)."], "structure": {"cell": {"a": 5.489, "c": 8.206}, "sites": [["Sr", "4d", 0, 0.5, 0.25], ["Mn", "2a", 0, 0, 0], ["Mo", "2b", 0, 0, 0.5], ["O", "4e", 0, 0, 0.2695], ["O", "8h", 0.2008, 0.2904, 0]], "relaxed_in": "r²SCAN+U (U = 1.7 eV on Mn and 2.7 eV on Mo)", "before_relaxation": {"source": "a calculated one from the Materials Project", "space_group": "I4/m", "cell": {"a": 5.435, "c": 8.236}, "sites": [["Sr", "4d", 0, 0.5, 0.25], ["Mn", "2a", 0, 0, 0], ["Mo", "2b", 0, 0, 0.5], ["O", "4e", 0, 0, 0.2642], ["O", "8h", 0.2144, 0.2837, 0]]}}, "notes_on_the_results": {"notes": ["Through its 12 O, Sr shares faces with 6 Sr, 4 Mn and 4 Mo, and corners with 12 Sr. Through its 6 O, Mn shares faces with 8 Sr, and corners with 6 Mo. Through its 6 O, Mo shares faces with 8 Sr, and corners with 6 Mn.", "Started from a learned potential's guess instead, DFT relaxes the crystal into another form, with space group I4/m and 12.82 Å³ per atom, which is 17 meV per atom lower. That form is antiferromagnetic, with moments of up to 4.14 μB within atomic spheres.", "Neighbours in that form: Sr has 12 O (4 at 2.58, 4 at 2.81 and 4 at 3.14 Å) [distorted SrO₁₂ cuboctahedron]. Mn has 6 O (4 at 2.13 and 2 at 2.14 Å) [MnO₆ octahedron]. Mo has 6 O at 1.92 Å [MoO₆ octahedron]. O1 has 1 Mo at 1.92 Å, 1 Mn at 2.14 Å (Mo–O–Mn 180°) and 4 Sr at 2.81 Å. O2 has 1 Mo at 1.92 Å, 1 Mn at 2.13 Å (Mo–O–Mn 157°) and 4 Sr (2 at 2.58 and 2 at 3.14 Å). The shortest Sr–Mn distance is 3.47 Å, Sr–Mo 3.47 Å, Sr–Sr 3.97 Å and Mn–Mo 3.97 Å.", "The other values and the later notes are of the crystal, and not of that form.", "The crystal lies 21 meV per atom above another structure of this formula, a measured one (COD 1532956) in space group P2_1/c. That structure has a formation energy of −2.651 eV per atom and 12.8 Å³ per atom, and is listed with 20 atoms in its primitive cell. On its own mesh of k-points, that structure's gap is 1.0 eV in r²SCAN+U (a full calculation may find another magnetic order, and a gap that differs by about 1 eV).", "Occupations of the d shells' natural orbitals, out of 1 for each spin, with U = 1.7 eV on Mn and 2.7 eV on Mo: Mn, majority 0.99 × 3, 0.98, 0.47 and minority 0.24, 0.13, 0.11, 0.07 × 2; Mo, majority 0.95, 0.42, 0.37, 0.36, 0.35 and minority 0.38, 0.36, 0.32, 0.30, 0.26.", "The electrons with a U may settle in several states, and this is the lowest that a search found in this cell."]}, "run_times": {"relaxation_and_ground_state": ["The learned potential PET-OMat, first guess at the structure, which DFT may not use (10 atoms): 10 s on 4 vCPUs (AMD EPYC).", "r²SCAN+U single point, 10 runs (spin-polarised): from 5 s (10 atoms, 5×5×5 k-mesh, light settings) to 21 s (10 atoms, 75 k-points) on 4 vCPUs, summing to 1.9 min.", "r²SCAN+U single point, 16 runs (spin-polarised): from 8 s (10 atoms, 175 k-points, light settings) to 40 s (20 atoms, 256 k-points) on 16 vCPUs (AMD EPYC), summing to 3.7 min.", "r²SCAN+U relaxation, 6 runs (spin-polarised): from 5 s (10 atoms, 5×5×5 k-mesh, 5 steps) to 43 s (20 atoms, 90 k-points, 7 steps) on 16 vCPUs (AMD EPYC), summing to 2.4 min.", "r²SCAN+U relaxation (10 atoms, 75 k-points, spin-polarised, 7 steps): 31 s on 4 vCPUs (AMD EPYC).", "r²SCAN+U search for the lowest filling of the orbitals, 2 runs (spin-polarised, light settings): 16 s (20 atoms, 12 k-points) and 2.7 min (10 atoms, 3×3×3 k-mesh) on 4 vCPUs.", "r²SCAN+U single point with band energies, 3 runs (20 atoms, 150 k-points, spin-polarised): from 21 s (bands at 30 k-points) to 44 s (bands at 275 k-points) on 16 vCPUs (AMD EPYC), summing to 92 s.", "Together these used 2.4 vCPU-hours."]}}